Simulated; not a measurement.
{"formula": "KMgNpCl6", "space_group": "P-31c", "property": "magnetic ordering temperature, exchange couplings and magnons", "method": {"name": "r²SCAN+U (U = 1 eV on Np) fit to collinear orders' energies, with a classical Monte Carlo", "program": "The DFT code and UppASD 6.0.2", "known_error": "Our tests had too few crystals with such spins to give its error."}, "notes": ["These values belong to the calculated collinear order, which may well not be the real one, and another order would have others.", "The couplings are from the energies of collinear orders, with the relaxed crystal held. 9 runs were made, in cells of up to 36 atoms. The k-meshes have 8 to 32 points.", "The Curie–Weiss temperature is much rougher than an ordering temperature, and can have the wrong sign where couplings compete.", "With the same couplings, quantum spins S would have mean-field and Curie–Weiss temperatures (S + 1)/S times as large as these classical ones.", "With a U the couplings and magnons may still be too strong. Classical spins order too low, which can hide that in the temperature.", "The remaining notes are on the crystal's structure and ground state.", "The ground state's moments on neptunium are the spins alone, without the orbital moments that spin–orbit coupling brings. The real moments on neptunium, and their order, may be quite different, or they may vanish.", "With spin–orbit coupling a gap in r²SCAN+U is usually too narrow, so it needn't be nearer the real one than the gap without.", "r²SCAN+U can choose the wrong magnetic order, or give one to a crystal that really has none."], "caution": "Some of these results are doubtful; see the notes after them.", "values": {"curie_temperature_K": null}, "structure": {"cell": {"a": 6.927, "c": 13.251}, "sites": [["K", "2b", 0, 0, 0], ["Mg", "2c", "1/3", "2/3", 0.25], ["Np", "2d", "2/3", "1/3", 0.25], ["Cl", "12i", 0.027, 0.3794, 0.1406]], "relaxed_in": "r²SCAN+U (U = 1 eV on Np)", "starting_structure": "a calculated one from the Alexandria database"}, "ground_state": {"method": "r²SCAN+U", "program": "dft", "energy_above_hull_meV_per_atom": 45, "magnetic_order": "ferromagnetic", "kind_of_order_is_decided_in_this_method": false}, "notes_on_the_results": {"notes": ["Because of the f moments of Np, none of the figures below is given as a value.", "They are fitted to E = −Σ J e·e over pairs of unit vectors, so a positive J favours parallel spins. There are 2 couplings, out to 7.7 Å, which take in those of longer bonds. The fit misses the energies by 0.00 meV per spin, where those energies span 0.06 meV per spin. The spins are Np 4.0 μB, by the orders' net moments. Spin–orbit coupling is left out, and the functional describes the f moments of Np badly, so what follows may be far from the truth. One of the orders lies 0.05 meV per spin below the calculated order.", "The chief couplings in meV, each with the first atom's number of such neighbours: Np–Np −0.01 (6 at 6.93 Å), 0.00 (6 at 7.74 Å).", "All of one atom's couplings add up to: Np −0.08 meV.", "Cooled in UppASD, the model ends in a spiral or canted state, 0.06 meV per spin below this order. In that state the Np–Np pairs at 6.93 Å that are parallel in this order have a mean cosine of −0.50, and the Np–Np pairs at 7.74 Å that are parallel in this order have a mean cosine of 0.00.", "In a classical Monte Carlo (UppASD) the cooled state orders at 0.04 K, against 0.15 K in mean field. That state isn't the collinear order that was calculated. In two directions or three the order has next to no stiffness against a slow twist, since its couplings are weak there, or cancel. The Monte Carlo's figure then rests on what little holds the order together, and on the shape of the sample that was simulated, so it isn't given as a value. Whether and where the real crystal orders would also depend on quantum fluctuations and on the anisotropy, which is left out. The Curie–Weiss temperature is −0.29 K for these classical spins.", "The remaining notes are on the crystal's structure and ground state.", "The magnetic order is undecided, since the lowest states are too close to rank with confidence."]}, "run_times": {"this_property": ["r²SCAN+U single point, 2 runs (18 atoms, 32 k-points, spin-polarised): 34 to 43 s each on 4 vCPUs (AMD EPYC).", "r²SCAN+U single point, 7 runs (36 atoms, spin-polarised): from 17 s (16 k-points) to 1.7 min (12 k-points) on 16 vCPUs, summing to 4.1 min.", "UppASD, classical Heisenberg Monte Carlo temperature scan with the model's ground state (2 spins and 12 couplings per cell, supercells of some thousands of spins): 95 s on 16 vCPUs (AMD EPYC).", "Together these used 96 vCPU-minutes."]}}